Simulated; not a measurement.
{"formula": "Na2Al2O(BO3)2", "space_group": "Cc", "property": "band gap", "method": {"name": "HSE06, without phonons or spin–orbit coupling, but for the values that name the coupling", "program": "dft"}, "notes": ["HSE06's band edges were sought on its k-mesh, at points where the ground state's bands lie at or near their edges, and where its own levels pointed to a narrower gap. So a place that symmetry doesn't fix is usually taken from those bands, and is only rough.", "Coordinates of k are in the reciprocal axes of the conventional cell."], "structure": {"cell": {"a": 4.797, "b": 8.293, "c": 15.072, "beta": 90.76}, "sites": [["Na", "4a", 0, 0.0069, 0], ["Na", "4a", 0.0242, 0.0079, 0.2491], ["Al", "4a", 0.0011, 0.3162, 0.3598], ["Al", "4a", 0.4711, 0.1555, 0.6385], ["B", "4a", 0.0269, 0.3498, 0.8942], ["B", "4a", 0.4838, 0.1909, 0.1034], ["O", "4a", 0.1546, 0.4979, 0.8863], ["O", "4a", 0.19, 0.2197, 0.9172], ["O", "4a", 0.2453, 0.1614, 0.3791], ["O", "4a", 0.2579, 0.2927, 0.5798], ["O", "4a", 0.3285, 0.3284, 0.1171], ["O", "4a", 0.3621, 0.0425, 0.1137], ["O", "4a", 0.4064, 0.1927, 0.749]], "relaxed_in": "r²SCAN", "starting_structure": "a calculated one from the Alexandria database"}, "values": {"band_gap_eV": 6.35, "gap_type": "indirect", "valence_top_at": "near k = (0.3, 1, 0.38)", "conduction_bottom_at": "Γ", "least_direct_gap_eV": 6.52, "least_direct_gap_at": "Γ", "band_gap_with_spin_orbit_eV": 6.35}, "ground_state": {"method": "r²SCAN", "program": "dft", "energy_above_hull_meV_per_atom": 7, "band_gap_eV": 5.23, "magnetic_order": "none"}, "notes_on_the_results": {"notes": ["Spin–orbit coupling doesn't change the gap in r²SCAN on this structure, and so is taken not to change HSE06's."], "on_the_method": {"known_error": "In our tests on 19 crystals other than halides to which it gave over 6 eV, HSE06 missed the measured gap, mostly an edge of absorption, by 0.65 eV on average, and was usually too narrow."}}, "run_times": {"this_property": ["HSE06 single point with band energies (26 atoms, 30 k-points, bands at 5 k-points): 2.1 min on 16 vCPUs (Intel Xeon).", "r²SCAN+SOC single point with band energies (26 atoms, 32 k-points, with a search for the band edges over many further k-points): 62 s on 16 vCPUs (Intel Xeon).", "Together these used 50 vCPU-minutes.", "Of these, the runs added for a study of the band edges with spin–orbit coupling (methods run: r²SCAN+SOC) used 17 vCPU-minutes.", "A calculation may also rest on runs that weren't added for it."]}}